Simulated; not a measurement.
{"formula": "C18H10ClN3O3", "space_group": "P-1", "property": "refractive index and optical absorption", "method": {"name": "r²SCAN+rVV10 by independent particles, moved to HSE06's gap, without excitons, local fields, phonons or spin–orbit coupling", "program": "dft", "known_error": "In our tests on three crystals of molecules or rare-gas atoms the refractive index was 6 to 9% too high, partly because their relaxed cells are denser than the measured ones."}, "notes": ["Local fields, which are strong in a molecule or a molecular ion, would lower the index most along its bonds, and can halve the birefringence, though they hardly changed a carbonate's.", "The onsets rest on HSE06's gap, which is too narrow in such crystals, and leave out excitons, which lower a real edge and so take back much of that error, or reverse it. In our two tests, that gap lay 0.3 and 0.4 eV above the measured edge of absorption.", "Coordinates of k are in the reciprocal axes of the conventional cell.", "The remaining notes are on the crystal's structure and ground state.", "In a crystal of molecules, the gap in r²SCAN+rVV10 was typically 35 to 45% narrower than by G₀W₀ in our tests."], "values": {"refractive_index_at_long_wavelengths": 1.78, "electronic_permittivity": 3.17, "refractive_index_at_589_nm": 1.83, "refractive_index_at_589_nm_by_polarisation": {"at 44° from b": 1.62, "at 21° from c": 1.83, "at 43° from a": 2.01}, "birefringence_at_long_wavelengths": 0.34, "birefringence_at_589_nm": 0.384, "abbe_number": 23, "onset_of_direct_absorption_at_1_per_μm_eV": 3.68, "onset_above_band_gap_eV": 0.05, "onset_of_direct_absorption_at_10_per_μm_eV": 4.75, "direct_absorption_at_589_nm_per_μm": 0, "efficiency_of_an_ideal_solar_cell_0.5_μm_thick_by_direct_absorption_percent": 0.6}, "structure": {"cell": {"a": 7.391, "b": 8.433, "c": 12.601, "alpha": 72.03, "beta": 87.98, "gamma": 82.68}, "sites": [["C", "2i", 0.0376, 0.0099, 0.3429], ["C", "2i", 0.1604, 0.98, 0.1263], ["C", "2i", 0.1906, 0.2556, 0.2715], ["C", "2i", 0.2077, 0.453, 0.5242], ["C", "2i", 0.2142, 0.072, 0.3031], ["C", "2i", 0.2146, 0.4492, 0.635], ["C", "2i", 0.2735, 0.5824, 0.4403], ["C", "2i", 0.2916, 0.5742, 0.6622], ["C", "2i", 0.3027, 0.0007, 0.2078], ["C", "2i", 0.335, 0.7235, 0.9432], ["C", "2i", 0.3497, 0.7069, 0.4679], ["C", "2i", 0.3511, 0.1594, 0.0229], ["C", "2i", 0.3606, 0.7019, 0.5791], ["C", "2i", 0.4086, 0.677, 0.0501], ["C", "2i", 0.4162, 0.8285, 0.851], ["C", "2i", 0.4273, 0.8465, 0.3808], ["C", "2i", 0.4239, 0.115, 0.1303], ["C", "2i", 0.4321, 0.2631, 0.9318], ["H", "2i", 0.1175, 0.0946, 0.9546], ["H", "2i", 0.148, 0.3559, 0.5027], ["H", "2i", 0.1573, 0.3503, 0.6992], ["H", "2i", 0.2649, 0.5862, 0.354], ["H", "2i", 0.2963, 0.5728, 0.7483], ["H", "2i", 0.3391, 0.5968, 0.1192], ["H", "2i", 0.3539, 0.8652, 0.769], ["H", "2i", 0.3769, 0.2943, 0.8485], ["H", "2i", 0.422, 0.7989, 0.5996], ["H", "2i", 0.4258, 0.1565, 0.6091], ["O", "2i", 0.0386, 0.8903, 0.1533], ["O", "2i", 0.3505, 0.0107, 0.3857], ["O", "2i", 0.3866, 0.8436, 0.2719], ["N", "2i", 0.1004, 0.0344, 0.6235], ["N", "2i", 0.1732, 0.4, 0.2465], ["N", "2i", 0.197, 0.0793, 0.0235], ["Cl", "2i", 0.134, 0.6485, 0.925]], "relaxed_in": "r²SCAN+rVV10", "starting_structure": "a measured one from the Crystallography Open Database"}, "ground_state": {"method": "r²SCAN+rVV10", "program": "dft", "energy_above_hull_meV_per_atom": 366, "magnetic_order": "none"}, "notes_on_the_results": {"notes": ["Every transition is moved up by 0.83 eV, which makes the least direct gap 3.68 eV, as in HSE06. The band gap in HSE06 is 3.63 eV, and without phonons nothing is absorbed between the two.", "The transition across r²SCAN+rVV10's least direct gap, at the zone-boundary point k = (0.5, 0, −0.5), is weak: its Kane energy 2|p|²/m is 0.28 eV, as a mean over polarisations. The first transition at that point whose mean Kane energy is 1 eV or more lies 1.08 eV higher.", "Some polarisation reaches 1 per μm at 3.68 eV, and at 4.74 eV all of them do, a spread of 1.06 eV. The first polarisation lies at 23° from a and the last at 40° from b, 83° apart.", "Up to 11 eV, the mean ε₂, smoothed by 0.1 eV, has peaks of 0.44 at 4.0 eV, 2.9 at 5.2 eV, 4.0 at 6.0 eV and 2.2 at 8.3 eV."]}, "run_times": {"this_property": ["HSE06 single point with band energies (70 atoms, 12 k-points, bands at 4 k-points): 41 s on 32 vCPUs (Intel Xeon).", "r²SCAN+rVV10 single point with independent-particle optics (70 atoms, 24 k-points, 297 bands, k·p interpolation between the k-points): 2.4 min on 16 vCPUs (Intel Xeon).", "r²SCAN+rVV10 single point with independent-particle optics (70 atoms, 24 k-points, 1 k-point for the optics, 100 empty bands): 30 s on 16 vCPUs (AMD EPYC).", "Together these used 68 vCPU-minutes."]}}